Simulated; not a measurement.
{"material": "amorphous Si₆₆B₃₄ oxide", "nominal_atomic_percent": {"B": 12.01, "O": 64.66, "Si": 23.32}, "how_its_cells_were_made": "The learned potential PET-MAD-S 1.6 cooled 6 melts of about 100 atoms (starting temperature 4200 to 4500 K) at 120 K/ps, with its pressure corrected to DFT's, to 45% of their starting temperature, and then to 300 K in a few ps. VASP, in r²SCAN+rVV10 without spin, then relaxed each glass's atoms and volume at 0 K. Springs kept the hot anions from pairing. So fast a quench leaves more disorder than a real glass has, and the composition may really crystallise or unmix.", "cell": "Number 4 of 6. One cell's values scatter about the glass's.", "atoms_in_the_cell": {"B": 12, "O": 64, "Si": 23}, "structure": {"method": "A learned potential's quench, last relaxed in r²SCAN+rVV10 by our DFT code.", "cubic_cell_side_angstrom": 11.383, "positions_angstrom": {"B": [[2.77, 1.06, 4.16], [5.3, 11.34, 10.12], [1.23, 9.27, 11.21], [3.2, 8.07, 7.98], [7.21, 7.59, 7.45], [10.35, 8.64, 5.97], [1.26, 4.44, 10.16], [0.76, 7.47, 7.26], [0.59, 1.99, 9.77], [10.35, 8.96, 0.93], [7.38, 0.3, 8.71], [4.84, 10.33, 0.72]], "O": [[7.37, 5.13, 10.24], [6.76, 7.45, 1.09], [1.99, 6.24, 2.26], [2.05, 8.18, 11.12], [4.2, 10.79, 1.82], [5.82, 4.99, 1.34], [6.88, 9.69, 2.51], [9.22, 2.42, 7.63], [10.8, 1.39, 9.44], [10.5, 6.22, 2.89], [4.75, 9.94, 4.14], [1.73, 3.6, 6.6], [9.37, 9.57, 6.11], [7.18, 8.94, 7.53], [6.68, 6.84, 8.45], [4.43, 3.47, 5.92], [5.42, 6.03, 5.75], [1.49, 5.27, 11.22], [3.1, 6.75, 4.62], [10.64, 8.07, 4.76], [5.75, 11.08, 0.01], [0.64, 3.24, 10.33], [7.45, 3.14, 0.61], [10.88, 8.72, 2.19], [7.89, 4.63, 7.66], [0.25, 4.2, 1.88], [11.23, 9.15, 11.3], [5.01, 2.45, 1.37], [11.11, 8.33, 7.04], [4.4, 6.67, 11.25], [9.31, 3.89, 3.11], [0.66, 6.14, 6.89], [2.72, 8.73, 2.88], [6.55, 2.44, 7.24], [8.97, 8.97, 0.75], [8.21, 3.26, 5.37], [3.8, 2.32, 7.86], [7.93, 11.33, 7.5], [5.43, 4.43, 8.46], [7.78, 7.02, 6.32], [2.48, 11.16, 3.8], [4.56, 6.94, 2.46], [6.31, 7.93, 4.34], [1.76, 10.53, 11.16], [3.95, 0.11, 9.95], [2.85, 3.87, 1.57], [8.13, 1.03, 9.58], [3.22, 5.63, 7.03], [4.49, 9.12, 0.2], [1.84, 7.96, 7.95], [2.65, 1.42, 5.48], [8.57, 7.88, 3.06], [1.72, 1.26, 9.59], [9.31, 5.05, 0.75], [7.1, 10.32, 5.18], [6.09, 0.0, 9.01], [3.17, 1.98, 3.24], [2.72, 1.41, 0.62], [1.64, 4.87, 8.94], [3.95, 8.03, 6.81], [9.25, 3.35, 10.11], [6.75, 3.26, 3.15], [7.51, 5.52, 4.18], [3.84, 8.23, 9.17]], "Si": [[10.17, 4.84, 2.14], [3.51, 10.12, 3.14], [3.06, 2.66, 6.4], [3.07, 7.14, 3.05], [6.3, 9.51, 4.04], [3.43, 2.38, 1.69], [9.35, 2.03, 9.2], [6.79, 6.61, 5.11], [7.94, 3.98, 3.96], [3.64, 8.04, 10.76], [7.78, 8.51, 1.79], [7.98, 3.18, 6.95], [1.77, 5.04, 7.36], [6.23, 3.46, 1.62], [7.9, 10.03, 6.56], [1.64, 4.91, 1.41], [2.57, 0.47, 10.7], [8.35, 4.19, 11.14], [5.12, 3.21, 7.42], [5.41, 6.53, 1.15], [6.83, 5.25, 8.72], [10.17, 7.74, 3.26], [3.94, 6.63, 5.99]]}}, "density": {"method": "The volume that VASP's r²SCAN+rVV10 gave after the learned potential's quench.", "known_error": "It was 4% from the measured density (root mean square) in 45 oxide glasses and dense films.", "g_per_cm3": 2.03}, "thermal_conductivity": {"method": "Calculated by the harmonic theory of Allen and Feldman, in r²SCAN+rVV10 without spin, by our plane-wave PAW DFT code. That relaxed the cell's atoms again at its volume, to 0.003 eV/Å, and found its force constants by perturbation theory, at 500 eV and Γ. They were interpolated to 4×4×4 wavevectors, with the long-ranged forces of the Born charges. A mode's diffusivity sums its couplings to the others by the heat flux, and we gave that sum's delta function a Gaussian's standard deviation of 1.7 meV, which is four spacings of the lower half of the modes. The modes have Bose–Einstein statistics, and the structure is frozen at every temperature. Anharmonicity, the long free paths of sound waves, any electrons' heat and a film's interfaces are left out.", "known_error": "It usually reads low, and it failed its check on films. For about 55 bulk oxide glasses at room temperature, it gave a median 0.8 of the measured value, and 0.65 to 1.1 for eight in ten. About a quarter of those were measured as diffusivities, which we multiplied by our own heat capacities. For 19 oxide and nitride films the median was 0.8 too, but that range was 0.5 to 1.6, and it predicted the changes between one laboratory's films no better than assuming none. In–Zn and In–Ga–Zn oxides read 0.45 to 0.75, and no oxide of Hf or Zr could be checked. Other temperatures are nearly unchecked, and the cold values can be much lower still, as Si₃N₄'s was at 100 K.", "at_300_k_w_per_m_k": 0.683, "along_x_y_and_z_at_300_k_w_per_m_k": [0.702, 0.542, 0.806], "by_temperature_w_per_m_k": {"100 K": 0.331, "150 K": 0.459, "200 K": 0.554, "250 K": 0.627, "300 K": 0.683, "400 K": 0.764, "500 K": 0.818, "600 K": 0.854}}, "dielectric_response": {"method": "Perturbation theory in r²SCAN+rVV10 by our DFT code, on a shifted 2×2×2 mesh, with the ions' part from the harmonic modes at Γ. One soft mode can dominate that part in a cell.", "known_error": "These weren't themselves checked against measurements. In 356 oxide cells both constants were a median 2% above those of a method in VASP, whose static constant erred by about 25% against measured oxides. That one was 1.6 to 1.8 times too high for five of nine films with much La or Zr, and only 0.4 to 0.6 of the four highest measured constants, those of Nb₂O₅, SrTa₂O₆, LaLuO₃ and a bismuth borate.", "electronic_dielectric_constant": 2.08, "static_dielectric_constant": 3.48, "mean_born_charges_e": {"B": 2.28, "O": -1.56, "Si": 3.15}}, "run_times": ["r²SCAN+rVV10 relaxation, perturbation theory with a field and Allen–Feldman sums in our DFT code (99 atoms): 292 s on 16 vCPUs (AMD EPYC)."]}